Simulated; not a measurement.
{"series": "The ions of AlMeₙF, in the gas", "what_changes": "the number of Me ligands, n", "about": "These values are gathered from the members' own records, and the series may have further members that aren't given here. A pair of members is compared in the methods that have both. The methods disagree on it if two put it in opposite orders, each by more than any stated margin, and it's otherwise too close to tell if one is within that margin. Signs are counted likewise. A percentage is null where the mean size is within the margin. Agreement between methods doesn't show that they're right.", "quantities": [{"quantity": "the vertical ionisation energy, in eV", "methods_and_checks": ["Single points in PySCF, in a triple-zeta basis with diffuse functions (quadruple zeta for CCSD(T)), on ωB97X-D3(BJ) structures, with a shared spin–orbit shift and, unless the value is vertical, zero-point energy. A member may never have been made. The check that follows covers only the members that are marked as within it. On 58 measured vertical ionisation energies of main-group molecules (all closed-shell, and mostly halides, hydrides and organics), ωB97M-V is off by a mean of 0.14 eV (1.3%), which passes the limit of 3% that was set beforehand, as do its trends."], "members": [{"member": "AlF", "note": "It's within the check.", "ωB97M-V": 9.81, "PBE0-D3(BJ)": 9.65, "r²SCAN-D4": 9.47, "B2GP-PLYP-D3(BJ)": 9.63, "CCSD(T)": 9.73}, {"member": "AlMe2F", "note": "It's within the check.", "ωB97M-V": 10.28, "PBE0-D3(BJ)": 10.05, "r²SCAN-D4": 9.88, "B2GP-PLYP-D3(BJ)": 10.25, "CCSD(T)": 10.42}], "agreement": {"margin": 0.05, "all methods": {"on_each_member's_sign": {"agree": 2, "disagree": 0}, "on_each_pair's_order": {"agree": 1, "disagree": 0}}, "PBE0-D3(BJ) against ωB97M-V": {"on_each_member's_sign": {"agree": 2, "disagree": 0}, "on_each_pair's_order": {"agree": 1, "disagree": 0}, "mean_difference": -0.195, "mean_absolute_difference_as_percent_of_the_mean_size": 1.9, "mean_absolute_difference_in_changes_between_members_as_percent_of_their_mean_size": 14.9}, "r²SCAN-D4 against ωB97M-V": {"on_each_member's_sign": {"agree": 2, "disagree": 0}, "on_each_pair's_order": {"agree": 1, "disagree": 0}, "mean_difference": -0.37, "mean_absolute_difference_as_percent_of_the_mean_size": 3.7, "mean_absolute_difference_in_changes_between_members_as_percent_of_their_mean_size": 12.8}, "B2GP-PLYP-D3(BJ) against ωB97M-V": {"on_each_member's_sign": {"agree": 2, "disagree": 0}, "on_each_pair's_order": {"agree": 1, "disagree": 0}, "mean_difference": -0.105, "mean_absolute_difference_as_percent_of_the_mean_size": 1.0, "mean_absolute_difference_in_changes_between_members_as_percent_of_their_mean_size": 31.9}, "CCSD(T) against ωB97M-V": {"on_each_member's_sign": {"agree": 2, "disagree": 0}, "on_each_pair's_order": {"agree": 1, "disagree": 0}, "mean_difference": 0.03, "mean_absolute_difference_as_percent_of_the_mean_size": 1.1, "mean_absolute_difference_in_changes_between_members_as_percent_of_their_mean_size": 46.8}}}, {"quantity": "the adiabatic ionisation energy, in eV", "methods_and_checks": ["Single points in PySCF, in a triple-zeta basis with diffuse functions (quadruple zeta for CCSD(T)), on ωB97X-D3(BJ) structures, with a shared spin–orbit shift and, unless the value is vertical, zero-point energy. A member may never have been made. Each ion has the lowest form that any start reached. Other isomers weren't searched for, and may lie lower. The check that follows covers only the members that are marked as within it. On 34 measured adiabatic ionisation energies of main-group molecules (mostly small hydrides, halides and alkyls, and none of Ga, In, Sn or Zn), ωB97M-V is off by a mean of 0.16 eV (1.6%), which passes the limit of 3% that was set beforehand, as do its trends."], "members": [{"member": "AlF", "note": "It's within the check.", "ωB97M-V": 9.76, "PBE0-D3(BJ)": 9.59, "r²SCAN-D4": 9.41, "B2GP-PLYP-D3(BJ)": 9.57, "CCSD(T)": 9.66}, {"member": "AlMe2F", "note": "It's within the check.", "ωB97M-V": 9.62, "PBE0-D3(BJ)": 9.47, "r²SCAN-D4": 9.36, "B2GP-PLYP-D3(BJ)": 9.56, "CCSD(T)": 9.68}], "agreement": {"margin": 0.05, "all methods": {"on_each_member's_sign": {"agree": 2, "disagree": 0}, "on_each_pair's_order": {"agree": 0, "disagree": 0, "too_close_to_tell": 1}}, "PBE0-D3(BJ) against ωB97M-V": {"on_each_member's_sign": {"agree": 2, "disagree": 0}, "on_each_pair's_order": {"agree": 1, "disagree": 0}, "mean_difference": -0.16, "mean_absolute_difference_as_percent_of_the_mean_size": 1.7, "mean_absolute_difference_in_changes_between_members_as_percent_of_their_mean_size": 14.3}, "r²SCAN-D4 against ωB97M-V": {"on_each_member's_sign": {"agree": 2, "disagree": 0}, "on_each_pair's_order": {"agree": 0, "disagree": 0, "too_close_to_tell": 1}, "mean_difference": -0.305, "mean_absolute_difference_as_percent_of_the_mean_size": 3.1, "mean_absolute_difference_in_changes_between_members_as_percent_of_their_mean_size": 64.3}, "B2GP-PLYP-D3(BJ) against ωB97M-V": {"on_each_member's_sign": {"agree": 2, "disagree": 0}, "on_each_pair's_order": {"agree": 0, "disagree": 0, "too_close_to_tell": 1}, "mean_difference": -0.125, "mean_absolute_difference_as_percent_of_the_mean_size": 1.3, "mean_absolute_difference_in_changes_between_members_as_percent_of_their_mean_size": 92.9}, "CCSD(T) against ωB97M-V": {"on_each_member's_sign": {"agree": 2, "disagree": 0}, "on_each_pair's_order": {"agree": 0, "disagree": 0, "too_close_to_tell": 1}, "mean_difference": -0.02, "mean_absolute_difference_as_percent_of_the_mean_size": 0.8, "mean_absolute_difference_in_changes_between_members_as_percent_of_their_mean_size": 114.3}}}, {"quantity": "the peak of the total cross section for ionisation by electrons, in Å²", "methods_and_checks": ["The binary-encounter-Bethe (BEB) model, on PySCF's Hartree–Fock orbitals with its threshold moved to DFT's ionisation energy, or on G₀W₀'s levels from ωB97X-D3(BJ). Both have core potentials beyond Ne. On 13 measured peak cross sections of main-group molecules (etchants, CO2 and halides of Si, Ga, Ge and Sn), BEB on Hartree–Fock's levels is off by a mean of 1.54 Å² (20.6%), and it misses the limits that were set beforehand (20% in values, 50% in their differences, and 85% of those with the right sign). On those 13, BEB on G₀W₀'s levels is off by 22.7%, and misses the limits too. On 7 more (alcohols, oxides of nitrogen and C2H2), which are too few to judge, the two are off by 12.5% and 20.6%, or 16.1% and 19.5% with a rough value for SiMe4."], "members": [{"member": "AlF", "BEB on Hartree–Fock's levels": 3.94, "BEB on G₀W₀'s levels": 4.3}, {"member": "AlMe2F", "BEB on Hartree–Fock's levels": 9.39, "BEB on G₀W₀'s levels": 10.1}], "agreement": {"BEB on G₀W₀'s levels against BEB on Hartree–Fock's levels": {"on_each_member's_sign": {"agree": 2, "disagree": 0}, "on_each_pair's_order": {"agree": 1, "disagree": 0}, "mean_difference": 0.535, "mean_absolute_difference_as_percent_of_the_mean_size": 8.0, "mean_absolute_difference_in_changes_between_members_as_percent_of_their_mean_size": 6.4}}}, {"quantity": "the mean static electronic polarisability, in Å³", "methods_and_checks": ["ωB97M-V without its VV10 term, in PySCF, with all electrons in x2c-TZVPPall and diffuse functions. The polarisability is the electronic part alone, from the dipole in small static fields. The check that follows covers only the members that are marked as within it. On 16 measured polarisabilities (of hydrides, halides, three metallocenes and OsO4), ωB97M-V is off by a mean of 0.31 Å³ (3.6%), which passes the limit of 6% that was set beforehand, as do its trends."], "members": [{"member": "AlF", "ωB97M-V": 5.71}, {"member": "AlMe2F", "ωB97M-V": 7.52}]}]}